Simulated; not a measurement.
{"formula": "LaY2Mg2", "space_group": "Cmcm", "property": "Bader charges", "method": {"name": "r²SCAN, with Bader's analysis of the density", "program": "our DFT code", "known_error": "In our tests on over 100 crystals, our DFT code's and VASP's mean charges of an element differed by 0.01 e in the median, and by about 0.3 e at most, in perchlorates, where our DFT code's match a calculation with all the electrons."}, "notes": ["Sites are numbered by element in the order of the structure's list, and are given only where an element's atoms differ by 0.05 e or more.", "A Bader charge is not an oxidation state: in a salt it's usually smaller, and in an alloy it also counts how the atoms share the space.", "Our own script averages the atoms' charges, and gives any maximum of the density on a bond between two like atoms of a non-metal or metalloid to those atoms.", "Electrons between the atoms, as in an electride, count as an atom's unless the density has a maximum there."], "caution": "The crystal's structure or ground state is in some doubt; see the notes after the results.", "values": {"mean_charges_e": {"La": 0.53, "Y": 0.63, "Mg": -0.85}, "charges_of_unlike_sites_e": {"Y1": 0.26, "Y2": 0.99, "Mg1": -0.88, "Mg2": -0.83}, "mean_basin_volumes_Å3": {"La": 32.9, "Y": 27.7, "Mg": 31.3}, "electrons_outside_the_atoms_per_formula_unit": 0.08}, "structure": {"cell": {"a": 3.819, "b": 28.332, "c": 5.603}, "sites": [["La", "4c", 0, 0.1496, 0.25], ["Y", "4c", 0, 0.7643, 0.25], ["Y", "4c", 0, 0.9536, 0.25], ["Mg", "4c", 0, 0.3597, 0.25], ["Mg", "4c", 0, 0.5489, 0.25]], "relaxed_in": "r²SCAN", "starting_structure": "a calculated one from the Alexandria database"}, "ground_state": {"method": "r²SCAN", "program": "our DFT code", "energy_above_hull_meV_per_atom": 26, "magnetic_order": "ferromagnetic", "kind_of_order_is_decided_in_this_method": false}, "notes_on_the_results": {"notes": ["The density has maxima away from the nuclei, whose 0.08 electrons per formula unit belong to no atom.", "The remaining notes are on the crystal's structure and ground state.", "The magnetic order is undecided, since the lowest states are too close to rank with confidence. DFT often gives a metal weak moments that the real one lacks, so this one's may not be real."]}, "run_times": {"this_property": ["Our DFT code, r²SCAN single point with Bader charges (10 atoms, 405 k-points, spin-polarised): 58 s on 16 vCPUs (AMD EPYC)."]}}